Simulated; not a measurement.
{"formula": "Na3MoO4F", "space_group": "Pnma", "property": "spin–orbit splittings at the band edges", "method": {"name": "r²SCAN with spin–orbit coupling", "program": "dft", "known_error": "In our tests on 11 semiconductors with no atom heavier than tellurium, r²SCAN's split-off energies were typically 5% under the measured ones (in Carrier and Wei, arXiv:cond-mat/0403409), while its gaps are usually too narrow, and its spin splittings have had only one test against measurement (Sakano et al., arXiv:1205.3005)."}, "notes": ["The bands, and so the gap, were made self-consistent with spin–orbit coupling, with no atom moved.", "The crystal has an inversion, which with time reversal keeps every level twofold, so no band's spins are split.", "Coordinates of k are in the reciprocal axes of the conventional cell.", "The remaining notes are on the crystal's structure and ground state.", "In a wide-gap oxide of Ti, V, Nb, Ta, Mo or W, the gap in r²SCAN is typically 0 to 15% below the measured edge of absorption, by our tests."], "values": {"r²SCAN_gap_without_the_coupling_eV": 4.99, "r²SCAN_gap_with_the_coupling_eV": 4.99, "valence_top_at": "Γ", "conduction_bottom_at": "zone-boundary point k = (0.5, 0, 0)", "valence_spin_splitting_meV": 0, "valence_spin_splitting_coefficient_α_eV_Å": 0, "conduction_spin_splitting_meV": 0, "conduction_spin_splitting_coefficient_α_eV_Å": 0}, "structure": {"cell": {"a": 5.544, "b": 7.48, "c": 12.807}, "sites": [["Na", "4c", 0.2259, 0.25, 0.1074], ["Na", "8d", 0.2251, 0.54, 0.8204], ["Mo", "4c", 0.2087, 0.25, 0.5844], ["O", "4c", 0.3228, 0.25, 0.4558], ["O", "4c", 0.3883, 0.25, 0.9201], ["O", "8d", 0.189, 0.5573, 0.1508], ["F", "4c", 0.0044, 0.25, 0.268]], "relaxed_in": "r²SCAN", "starting_structure": "a calculated one from the Materials Project"}, "ground_state": {"method": "r²SCAN", "program": "dft", "energy_above_hull_meV_per_atom": 15, "magnetic_order": "none"}, "notes_on_the_results": {"notes": ["Without the coupling, neither edge is a threefold level that lies clear of the other bands, so no split-off energy is given."]}, "run_times": {"this_property": ["r²SCAN+SOC single point with band energies (36 atoms, 16 k-points, with a search for the band edges over many further k-points): 28 s on 16 vCPUs (AMD EPYC)."]}}